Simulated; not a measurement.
{"formula": "Ga7BN8", "space_group": "Cm", "property": "refractive index and optical absorption", "method": {"name": "r²SCAN by independent particles, moved to HSE06's gap, without excitons, local fields, phonons or spin–orbit coupling", "program": "dft", "known_error": "In our tests on 54 crystals with direct gaps over 1.2 eV, it missed the refractive index measured below the gap by 3% on average, while Abbe numbers were about a quarter too high, and absorption near the edge was often only half the measured."}, "notes": ["The onsets share the error of HSE06's gap. In our tests on 150 semiconductors to which it gave 1 to 4 eV, HSE06 missed the measured gap by 0.3 eV on average, and was up to about 1 eV too narrow in ionic ones.", "The remaining notes are on the crystal's structure and ground state.", "The gap in r²SCAN is typically 20 to 30% too narrow, by our tests."], "values": {"refractive_index_at_long_wavelengths": 2.23, "electronic_permittivity": 4.98, "refractive_index_at_589_nm": 2.29, "refractive_index_at_589_nm_by_polarisation": {"nearly perpendicular to the ab plane": 2.28, "along b": 2.29, "at 3° from a": 2.31}, "birefringence_at_long_wavelengths": 0.024, "birefringence_at_589_nm": 0.026, "abbe_number": 26, "onset_of_direct_absorption_at_1_per_μm_eV": 3.42, "onset_above_band_gap_eV": 0.02, "onset_of_direct_absorption_at_10_per_μm_eV": 4.54, "direct_absorption_at_589_nm_per_μm": 0, "efficiency_of_an_ideal_solar_cell_0.5_μm_thick_by_direct_absorption_percent": 1.6}, "structure": {"cell": {"a": 10.127, "b": 6.215, "c": 7.377, "beta": 133.1}, "sites": [["Ga", "2a", 0, 0, 0], ["Ga", "2a", 0.0972, 0, 0.6761], ["Ga", "2a", 0.5184, 0, 0.0025], ["Ga", "4b", 0.2661, 0.2506, 0.5136], ["Ga", "4b", 0.3446, 0.2446, 0.1737], ["B", "2a", 0.5934, 0, 0.6744], ["N", "2a", 0.3287, 0, 0.0038], ["N", "2a", 0.4301, 0, 0.6711], ["N", "2a", 0.792, 0, 0.9683], ["N", "2a", 0.9101, 0, 0.6752], ["N", "4b", 0.0777, 0.2775, 0.5267], ["N", "4b", 0.1548, 0.2452, 0.1754]], "relaxed_in": "r²SCAN", "starting_structure": "an ordered model of a disordered alloy, made by putting other elements into a structure from the Materials Project or the Crystallography Open Database and relaxing it with the learned potential PET-OMat"}, "ground_state": {"method": "r²SCAN", "program": "dft", "energy_above_hull_meV_per_atom": 136, "magnetic_order": "none"}, "notes_on_the_results": {"notes": ["Every transition is moved up by 0.85 eV, which makes the least direct gap 3.40 eV, as in HSE06. That is also its band gap.", "The transition across r²SCAN's least direct gap, at Γ, is allowed: its Kane energy 2|p|²/m is 6.09 eV, as a mean over polarisations. That is summed over the 2 transitions within about 0.03 eV of the lowest. Another strong transition lies only 0.10 eV higher, and isn't counted.", "Some polarisation reaches 1 per μm at 3.40 eV, and at 3.51 eV all of them do, a spread of 0.11 eV. The first polarisation lies along b and the last at 3° from a, 90° apart."]}, "run_times": {"this_property": ["HSE06 single point with band energies (16 atoms, 63 k-points, bands at 2 k-points): 25 s on 16 vCPUs (AMD EPYC).", "r²SCAN single point with independent-particle optics, 2 runs (16 atoms, 100 k-points): 15 s (1 k-point for the optics, 24 empty bands) and 3.2 min (41 empty bands) on 4 vCPUs (AMD EPYC).", "Together these used 21 vCPU-minutes."]}}